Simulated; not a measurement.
{"material": "amorphous HfAl₂O₅", "defect": "La in place of Hf", "method": "These results are calculated by density functional theory, in the hybrid HSE06 unless a key names another functional. The film is modelled by 6 periodic cells, with no surface, which were chosen from 8 for a low energy and a wide gap. First the learned potential PET-MAD-S 1.6 quenched them from the melt at about 70 K/ps, with springs to keep hot anions from pairing. r²SCAN then aged each by keeping whichever of over 100 local disturbances lowered it, and r²SCAN+rVV10 relaxed it to zero stress. Plain r²SCAN then relaxed its atoms once more. Each site is a random Hf atom of a cell. The film only relaxes about the defect, and isn't melted or annealed with it, so an impurity that was there during growth may be bonded otherwise. Our plane-wave PAW DFT code relaxed each charge at fixed volume and spin, first in r²SCAN (500 eV) from distorted starts and from the neighbouring charges' structures, and then in HSE06 (450 eV) from the best of those, at the k-point (¼, ¼, ¼), with Γ too for the band edges. Spin–orbit coupling and zero-point motion are left out. Charged cells have Kumagai and Oba's correction, and vertical levels that of Gake et al., both in our own code, with the film's dielectric constants from perturbation theory in r²SCAN, at Γ in one to three of its cells.", "known_error": "In our tests, mostly on vacancies, H and main-group guests in oxides and nitrides, a site's thermodynamic level in HSE06 moved by 0.05 eV in VASP at the same structures (root mean square), by 0.2 in a cell four times as large, and by 0.2 with 60% more starts, which moved a mean of six sites by 0.1. Most hardly moved, and a few by 1 eV or more. Those starts moved HSE06's vertical levels by 0.4 eV, and formation energies in both HSE06 and r²SCAN by 0.2, apart from two sites in Si₃N₄. Where we compared them, HSE06's gaps of such cells lay from about 1.5 eV under measured ones (SiO₂ and AlN) to about 1 over (Nb₂O₅), so whether a level near an edge is in a real film's gap isn't settled.", "check_against_measurements": "In HSE06, eleven vertical levels in amorphous oxides were 0.9 eV from measured absorption, photoemission and detrapping energies (root mean square), which misses our bar of 0.6, though an absorption also has the attraction that these leave out. The error in a change was 1.2 eV, against 2.1 for predicting none. HSE06's thermodynamic levels in two silicate glasses failed against redox potentials in melts: under 80% of pairs were in order, and changes were worse than predicting none. A melt compensates each charge and these cells don't, and the errors follow the defect's charge, by about 1 eV for each unit.", "definitions": "A level is the Fermi level at which two relaxed charges are equal in energy, whatever barrier lies between them. A vertical level keeps the atoms of its first charge, and has no attraction between electron and hole. Each method's edges are its own highest filled and lowest empty levels of the same cell with nothing added. They can be tail states, and they and the film's own traps can lie on the miscoordinated atoms that a fast quench leaves. U is the level at which a charge gains an electron less that at which it loses one. It is given only at sites where every carrier is on or beside the defect, and the spin on the La changes in both steps with no bond between anions made or broken, so its mean needn't be the difference of the mean levels. A carrier counts as spread if under about half of it lies in a sphere of 15 atoms' volume. So small a cell can't hold a shallow, hydrogen-like state. A state with no unpaired electron is spin-restricted. Each method has its own state of each charge, which is the lowest that it found, except that one with a spread carrier has to be 0.7 eV lower to count, and one with a carrier trapped elsewhere 0.5 eV. Charges that weren't tried can be lower, as the film itself can trap further carriers. A bond is any contact within 0.45 Å of the covalent radii's sum that no third atom bridges at over 80°. Formation energies have the Fermi level at the method's own valence edge, and exchange atoms with double hcp La and hcp Hf. They leave out what the glass itself gained, where undoing the defect shows a gain. If the La held all the change, its formal valence would be the charge plus 4. An atom's spin or share is that in its Voronoi cell.", "charges_tried": ["0", "−1"], "site": "6 of 6", "place_angstrom": [5.97, 4.76, 0.58], "bonds_of_the_Hf_that_was_there_in_r2scan": "O at 1.97, O at 2.02, O at 2.09, O at 2.16, O at 2.16, O at 2.41 Å", "the_host_cells_atoms_by_number_of_bonds_in_r2scan": {"Al": {"4": 12, "5": 16}, "Hf": {"5": 1, "6": 6, "7": 6, "8": 1}, "O": {"2": 1, "3": 59, "4": 10}}, "structure_before_relaxing_made_from_the_r2scan_host": {"lattice_angstrom": [[10.791, 0.1, -0.042], [0.098, 10.955, 0.252], [-0.041, 0.252, 10.757]], "positions_angstrom": {"Al1": [6.26, 1.24, 0.0], "Al2": [2.2, 8.17, 2.0], "Al3": [8.25, 2.68, 8.55], "Al4": [1.73, 4.39, 8.65], "Al5": [5.03, 7.85, 1.93], "Al6": [6.22, 3.87, 6.17], "Al7": [8.32, 8.06, 10.44], "Al8": [5.21, 2.36, 2.54], "Al9": [2.79, 6.66, 9.93], "Al10": [5.79, 10.55, 2.61], "Al11": [7.37, 8.32, 4.0], "Al12": [9.44, 3.88, 0.47], "Al13": [7.8, 1.38, 5.52], "Al14": [8.97, 5.98, 2.09], "Al15": [10.79, 7.15, 8.44], "Al16": [3.87, 10.4, 11.01], "Al17": [1.21, 5.73, 1.28], "Al18": [8.58, 11.52, 2.58], "Al19": [5.78, 8.23, 9.68], "Al20": [8.44, 5.61, 4.8], "Al21": [10.71, 4.69, 6.47], "Al22": [3.26, 4.06, 3.18], "Al23": [4.01, 8.1, 4.74], "Al24": [6.09, 8.08, 6.47], "Al25": [4.8, 5.66, 8.22], "Al26": [1.66, 9.48, 9.8], "Al27": [0.92, 7.46, 5.62], "Al28": [5.47, 5.59, 3.84], "Hf29": [10.23, 8.89, 2.64], "Hf30": [9.37, 9.44, 5.95], "Hf31": [7.17, 10.64, 8.34], "Hf32": [10.33, 0.57, 7.71], "Hf33": [10.05, 2.88, 3.55], "Hf34": [2.32, 0.38, 2.7], "Hf35": [3.43, 1.25, 8.37], "Hf36": [2.83, 5.14, 5.9], "Hf37": [10.67, 1.09, 0.13], "Hf38": [4.91, 0.54, 5.57], "Hf39": [1.71, 1.91, 5.59], "Hf40": [2.41, 3.09, 0.57], "Hf41": [7.77, 5.65, 8.47], "O42": [0.86, 5.72, 5.5], "O43": [2.72, 6.77, 0.94], "O44": [7.21, 1.45, 9.35], "O45": [5.57, 7.2, 4.8], "O46": [9.09, 5.53, 6.43], "O47": [10.81, 8.14, 6.98], "O48": [5.6, 0.9, 3.52], "O49": [2.68, 7.49, 5.71], "O50": [5.9, 4.79, 9.34], "O51": [7.29, 10.73, 6.12], "O52": [8.58, 4.13, 9.64], "O53": [1.34, 9.62, 2.91], "O54": [8.56, 1.6, 7.09], "O55": [5.67, 6.25, 2.12], "O56": [6.11, 2.66, 1.03], "O57": [10.48, 11.08, 5.95], "O58": [9.45, 4.78, 3.56], "O59": [13.15, 9.38, 0.61], "O60": [-0.23, 8.3, 4.61], "O61": [5.24, 0.49, 7.6], "O62": [3.12, 10.33, 9.27], "O63": [6.23, 6.52, 7.42], "O64": [3.43, 2.3, 2.33], "O65": [1.74, 5.21, 10.32], "O66": [4.63, 0.95, 10.21], "O67": [6.18, 8.89, 2.85], "O68": [10.48, 3.11, 5.49], "O69": [4.88, 9.38, 5.66], "O70": [2.99, 0.43, 4.6], "O71": [7.94, 4.74, 1.31], "O72": [0.72, 7.22, 2.28], "O73": [6.04, 8.93, 8.05], "O74": [3.65, 8.19, 3.02], "O75": [0.9, 1.64, 3.52], "O76": [6.84, 4.92, 4.86], "O77": [8.54, 1.55, 3.9], "O78": [2.66, 2.94, 9.29], "O79": [6.27, 2.23, 5.59], "O80": [9.27, 2.2, 1.54], "O81": [0.21, 5.32, 8.19], "O82": [8.55, 9.76, 3.69], "O83": [9.18, 7.19, 9.13], "O84": [7.08, 11.22, 1.61], "O85": [5.12, 3.91, 3.25], "O86": [10.29, 5.37, 1.04], "O87": [3.62, 1.88, 6.47], "O88": [7.38, 3.86, 7.48], "O89": [9.89, 10.69, 1.68], "O90": [5.02, 8.71, 0.38], "O91": [1.57, 3.71, 6.96], "O92": [3.66, 5.63, 4.08], "O93": [1.4, 7.78, 9.37], "O94": [8.26, 6.88, 3.54], "O95": [2.59, 3.49, 4.71], "O96": [9.1, 9.95, 7.92], "O97": [0.3, 10.55, 9.79], "O98": [7.71, 8.2, 5.74], "O99": [4.42, 7.06, 9.39], "O100": [9.05, 7.74, 1.29], "O101": [0.27, 3.23, 10.95], "O102": [1.8, 1.01, 0.75], "O103": [1.81, 4.34, 2.19], "O104": [6.94, 6.92, 10.24], "O105": [2.96, 5.63, 8.12], "O106": [7.37, 9.47, 10.03], "O107": [9.83, 1.94, 9.12], "O108": [1.49, 0.99, 7.46], "O109": [4.17, 10.64, 2.01], "O110": [4.07, 4.28, 0.65], "O111": [4.7, 4.6, 6.67], "La112": [5.97, 4.76, 0.58]}}, "gap_in_hse06_ev": 5.51, "gap_in_r2scan_ev": 4.44, "levels": [{"charges": "0/−1", "above_valence_edge_in_hse06_ev": 1.32, "below_conduction_edge_in_hse06_ev": 4.19, "above_valence_edge_in_r2scan_ev": 0.61, "notes_on_hse06": ["Here the spin changes on the atoms beside the La, and hardly on the La itself."]}], "vertical_levels": [{"from_charge": "0", "to_charge": "−1", "above_valence_edge_in_hse06_ev": 2.74, "below_conduction_edge_in_hse06_ev": 2.77}, {"from_charge": "−1", "to_charge": "0", "above_valence_edge_in_hse06_ev": 0.05, "below_conduction_edge_in_hse06_ev": 5.46}], "states_in_hse06": [{"charge": "0", "unpaired_electrons": 1, "carriers": "on or beside the defect", "lowest_of_the_charges_tried_at_fermi_levels": "below 1.32 eV", "formation_energy_in_r2scan_ev": 2.83, "bonds_of_the_added_La": "O at 2.25, O at 2.26, O at 2.37, O at 2.38, O at 2.44, O at 2.46, O at 3.10, O at 3.10 Å", "atoms_with_most_spin": [{"atom": "O110", "spin": 0.81, "from_the_added_atom_angstrom": 2.4, "bonds": "Al at 2.01, Hf at 2.15, La at 2.44 Å"}], "other_minima": [{"uncorrected_energy_over_this_in_hse06_ev": 0.06, "unpaired_electrons": 1}, {"uncorrected_energy_over_this_in_hse06_ev": 0.53, "unpaired_electrons": 1}], "unpaired_electrons_tried_in_either_method": [1], "starts": {"HSE06": 3, "r²SCAN": 8}, "largest_force_ev_per_angstrom": 0.038, "relaxed_positions_of_atoms_that_moved_over_0.15_angstrom": {"Al11": [7.49, 8.39, 3.92], "Al14": [9.15, 6.02, 2.07], "Hf40": [2.23, 2.99, 0.58], "O45": [5.4, 7.14, 4.95], "O50": [5.9, 4.75, 9.09], "O55": [5.74, 6.36, 2.33], "O56": [5.84, 2.49, 1.05], "O58": [9.61, 4.86, 3.58], "O65": [1.9, 5.14, 10.31], "O71": [8.18, 4.69, 1.43], "O86": [10.36, 5.48, 0.83], "O88": [7.5, 3.86, 7.37], "O94": [8.42, 6.97, 3.49], "O103": [1.57, 4.24, 2.22], "O104": [7.02, 6.97, 10.12], "O110": [3.79, 4.34, 1.19], "O111": [4.74, 4.66, 6.51]}}, {"charge": "−1", "unpaired_electrons": 0, "lowest_of_the_charges_tried_at_fermi_levels": "above 1.32 eV", "formation_energy_in_r2scan_ev": 3.45, "correction_included_in_hse06_ev": 0.15, "bonds_of_the_added_La": "O at 2.29, O at 2.31, O at 2.31, O at 2.37, O at 2.38, O at 2.54, O at 3.10 Å", "unpaired_electrons_tried_in_either_method": [0], "starts": {"HSE06": 1, "r²SCAN": 7}, "largest_force_ev_per_angstrom": 0.035, "relaxed_positions_of_atoms_that_moved_over_0.15_angstrom": {"Al11": [7.5, 8.4, 3.92], "Al14": [9.12, 6.03, 2.05], "Al22": [3.22, 4.11, 3.03], "O45": [5.36, 7.13, 4.99], "O50": [5.88, 4.75, 9.1], "O55": [5.74, 6.37, 2.36], "O56": [5.93, 2.45, 1.11], "O58": [9.58, 4.87, 3.55], "O64": [3.33, 2.2, 2.39], "O71": [8.15, 4.72, 1.38], "O85": [5.09, 3.85, 3.43], "O86": [10.35, 5.5, 0.83], "O92": [3.54, 5.65, 3.96], "O94": [8.42, 6.98, 3.49], "O103": [1.53, 4.22, 2.25], "O110": [3.79, 4.27, 1.21], "O111": [4.74, 4.65, 6.49]}}]}